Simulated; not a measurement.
{"formula": "La2YFeSn", "space_group": "P4/mmm", "property": "electric field gradients and quadrupole couplings", "method": {"name": "r²SCAN", "program": "dft", "known_error": "In our tests on 74 crystals, none a known magnet or with a U, 83 quadrupole couplings lay typically 10% from the measured ones, but small ones can be far off, and in four salts with nearly degenerate d orbitals Fe's Mössbauer splittings were mostly 1.6 to 3 times too large."}, "notes": ["The gradients are for atoms at rest. Vzz is the tensor's principal value of largest size. A coupling is the size of eQVzz/h, for the isotope's tabulated quadrupole moment Q (Stone, IAEA, INDC(NDS)-0833, 2021).", "Spin–orbit coupling is left out, which can move the gradients at and beside Sn. In our tests it moved some heavy elements' by next to nothing, and Bi's in Bi₂Se₃ by over half.", "The gradients are those of the magnetic state, whose order, uneven filling of the orbitals or slight distortion can give a site a gradient or an asymmetry that the structure's symmetry forbids. Where it makes a site's atoms differ, the largest is given. An NQR line leaves out the hyperfine field of that order, which would split it.", "The remaining notes are on the crystal's structure and ground state.", "r²SCAN puts the magnetic metals Cr, Fe and Co too low in energy beside many of their compounds, so one that has been made can seem unstable, most of all where that element is among its competing phases."], "caution": "Some of these results are doubtful; see the notes after them.", "values": {"sites": {"La": {"Vzz_1e21_V_per_m2": 32.6, "asymmetry": 0.34, "Vzz_axis": "at right angles to c (towards a neighbouring Fe)", "isotope": "139La", "quadrupole_coupling_size_MHz": 163, "highest_NQR_line_MHz": 34.4}, "Y": {"Vzz_1e21_V_per_m2": -8.54, "asymmetry": 0.0}, "Fe": {"Vzz_1e21_V_per_m2": -7.21, "asymmetry": 0.0}, "Sn": {"Vzz_1e21_V_per_m2": 0.42, "asymmetry": 0.0}}}, "structure": {"cell": {"a": 5.037, "c": 5.433}, "sites": [["La", "2e", 0, 0.5, 0.5], ["Y", "1a", 0, 0, 0], ["Fe", "1b", 0, 0, 0.5], ["Sn", "1c", 0.5, 0.5, 0]], "relaxed_in": "r²SCAN", "starting_structure": "a calculated one from the Alexandria database"}, "ground_state": {"method": "r²SCAN", "program": "dft", "energy_above_hull_meV_per_atom": 185, "magnetic_order": "antiferromagnetic", "kind_of_order_is_decided_in_this_method": false}, "notes_on_the_results": {"notes": ["At Y, Fe and Sn, a coarser mesh of k-points may change the gradient by up to a quarter, or by 0.04 × 10²¹ V/m² where it is small.", "The remaining notes are on the crystal's structure and ground state.", "The magnetic order is undecided, since the lowest states are too close to rank with confidence. DFT often gives a metal weak moments that the real one lacks, so this one's may not be real."]}, "run_times": {"this_property": ["r²SCAN single point with electric field gradients, 2 runs (10 atoms, spin-polarised): 68 s (9×9×9 k-mesh) and 88 s (1,600 k-points) on 16 vCPUs (Intel Xeon)."]}}